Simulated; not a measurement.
{"formula": "NaIn2PuBr6", "space_group": "R3", "property": "orbital make-up of the electronic states", "method": {"name": "r²SCAN+U (U = 1 eV on Pu), with Löwdin's projections of the states", "program": "dft", "known_error": "We haven't tested it with a U on an f shell, and without a U another choice of orbitals often changes a share by 10 to 60% of itself, and typically moves a centre by 0.1 eV, or by 0.3 for an early metal's d and 0.7 for a metal's p."}, "notes": ["The DFT code projects the states on free atoms' orbitals, made orthogonal by Löwdin's method, and our own script averages over energy, so counts and shares are approximate.", "A shell's centre is the mean energy of the middle 80% of its filled states, over all its element's atoms, and its marks are the means around their 10% and 90% points. Its count includes its share of the bonds, so a formally empty shell has one too.", "Energies are from the valence-band top, and states are counted down to −12 eV, or −17 for In 5s, In 5p, Pu 6d and Br 4p. A shell may have gaps between its marks, so its centre is a mean and needn't be a level. Weight in a distant band can pull a mark far out, and the centre too.", "The U lowers the filled states of the shell that it acts on and raises the empty ones, so these figures depend on its size.", "In reality the 5f states of Pu are much changed by spin–orbit coupling and by correlation, which are left out, so their figures are only a rough guide.", "The shares of the highest filled and the lowest empty state are means over any states that are degenerate with them. Those within 0.3 eV can differ, since a flatter band nearby can outweigh that state.", "The rest of the states lies in shells that aren't named, such as most elements' outer s, or in no orbital, as between the atoms. Most metals' empty p shells aren't projected on, so their neighbours' counts and shares take in part of that weight.", "The d shell of Pu is wide enough to take in part of the neighbours' states, so its weight in the filled states can be too high.", "These states are calculated without spin–orbit coupling, which would split Br 4p and In 5p.", "The remaining notes are on the crystal's structure and ground state.", "r²SCAN+U can choose the wrong magnetic order, or give one to a crystal that really has none."], "caution": "The crystal's structure or ground state is in some doubt; see the notes after the results.", "structure": {"cell": {"a": 7.975, "c": 19.555}, "sites": [["Na", "3a", 0, 0, 0], ["In", "3a", 0, 0, 0.2144], ["In", "3a", 0, 0, 0.719], ["Pu", "3a", 0, 0, 0.5046], ["Br", "9b", 0.0084, 0.4182, 0.7621], ["Br", "9b", 0.0241, 0.6066, 0.2634]], "relaxed_in": "r²SCAN+U (U = 1 eV on Pu)", "starting_structure": "a calculated one from the Alexandria database"}, "values": {"filled_shells": {"In 5s": {"electrons_per_atom": 1.9, "centre_eV": -2.1, "lower_mark_eV": -4.0, "upper_mark_eV": -0.2}, "In 5p": {"electrons_per_atom": 0.7, "centre_eV": null, "lower_mark_eV": null, "upper_mark_eV": -1.3}, "Pu 6d": {"electrons_per_atom": 1.9, "centre_eV": null, "lower_mark_eV": null, "upper_mark_eV": -1.8}, "Pu 5f": {"electrons_per_atom": 5.3, "centre_eV": -0.65, "lower_mark_eV": -2.0, "upper_mark_eV": -0.1}, "Br 4p": {"electrons_per_atom": 5.4, "centre_eV": -2.12, "lower_mark_eV": -3.3, "upper_mark_eV": -1.0}}, "shares_within_0.3_eV_of_the_valence_band_top_percent": {"Pu 5f": 51, "Br 4p": 28, "In 5s": 19, "In 5p": 1, "Pu 6d": 1, "the rest": 1}, "shares_within_0.3_eV_of_the_conduction_band_bottom_percent": {"Pu 5f": 92, "Br 4p": 6, "the rest": 1}, "shares_of_the_highest_filled_state_percent": {"Br 4p": 45, "Pu 5f": 30, "In 5s": 24, "In 5p": 1, "the rest": 2}, "shares_of_the_lowest_empty_state_percent": {"Pu 5f": 93, "Br 4p": 5, "the rest": 2}, "other_spins_edge_below_the_valence_band_top_eV": 0.21, "other_spins_edge_above_the_conduction_band_bottom_eV": 1.68, "top_and_bottom_have_opposite_spins": false}, "ground_state": {"method": "r²SCAN+U", "program": "dft", "energy_above_hull_meV_per_atom": 13, "magnetic_order": "ferromagnetic", "kind_of_order_is_decided_in_this_method": false}, "notes_on_the_results": {"notes": ["Part of In 5p lies far down, among the s bands, which pull its lower mark down to −14.2 eV, and can pull its centre too, which comes out at −3.64 eV, so neither is given as a value.", "Part of Pu 6d lies far down, among the s bands, which pull its lower mark down to −14.3 eV, and can pull its centre too, which comes out at −4.78 eV, so neither is given as a value.", "The remaining notes are on the crystal's structure and ground state.", "The ground state's moments on plutonium are the spins alone, without the orbital moments that spin–orbit coupling brings. The real moments on plutonium, and their order, may be quite different, or they may vanish.", "The magnetic order is undecided, since the lowest states are too close to rank with confidence. The spins lie 8.0 Å or more apart and hardly couple, so they would be paramagnetic at all but the lowest temperatures.", "An order of the f orbitals strains the crystal by up to 0.2% and shifts atoms by up to 0.02 Å, which is averaged out in the structure that is given.", "The electrons with a U may settle in several states, and this is the lowest that a search found in this cell."]}, "run_times": {"this_property": ["r²SCAN+U single point with density of states (10 atoms, 4×4×4 k-mesh, 9×9×9 k-mesh for the density of states, spin-polarised): 4.4 min on 16 vCPUs (Intel Xeon)."]}}